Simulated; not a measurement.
{"formula": "Ba4SeS3", "space_group": "Cmmm", "property": "point defect", "of": {"defect": "K on Ba's site", "site": ["Ba", "4g", 0.2446, 0, 0]}, "method": {"name": "DD-RSH-CAM supercell at one k-point, with the atoms held where r²SCAN+rVV10 left them after a search in PBEsol, and corrected for its size", "program": "VASP 6.6.1, with our DFT code for the band gap and the permittivities, and pydefect 0.10.1 for the correction", "known_error": "Four deep acceptors' levels were 0.4 to 1.2 eV deeper than measured."}, "notes": ["VASP then ran DD-RSH-CAM on four of the defect's structures and on the perfect cell, with the atoms held. Those are the states that were stable in r²SCAN or might become so, and the hybrid hasn't tested any other charge. The valence-band top is the perfect cell's highest level, moved by r²SCAN's step from its k-point to the true top, and the gap of 3.7 eV is DD-RSH-CAM's by our DFT code. DD-RSH-CAM's share of exact exchange falls from 100% at short range to 22% at long range, which is the inverse of the crystal's electronic permittivity, and is half way between at 0.4 Å.", "This K has no valence electron left to give once the defect's charge is −1, so at +1 the further holes are on the host's atoms. Only the nearest neighbours are listed, so longer bonds may be left out.", "The remaining notes are on the crystal's structure and ground state.", "The gap in r²SCAN+rVV10 is typically 20 to 30% too narrow, by our tests."], "caution": "Some of these results are doubtful; see the notes after them.", "values": {"host_band_gap_eV": 3.71, "stable_charges": [1, -1], "further_charges_may_be_stable": true, "transition_levels": [{"charges": "+1/-1", "above_valence_band_eV": 0.6, "below_conduction_band_eV": 3.11}]}, "structure": {"cell": {"a": 9.118, "b": 12.894, "c": 4.558}, "sites": [["Ba", "4g", 0.2446, 0, 0], ["Ba", "4j", 0, 0.2473, 0.5], ["Se", "2c", 0.5, 0, 0.5], ["S", "2d", 0, 0, 0.5], ["S", "4e", 0.25, 0.25, 0]], "relaxed_in": "r²SCAN+rVV10", "starting_structure": "a calculated one from the Alexandria database"}, "ground_state": {"method": "r²SCAN+rVV10", "program": "our DFT code", "energy_above_hull_meV_per_atom": 5, "magnetic_order": "none"}, "notes_on_the_results": {"notes": ["Charges from +3 to −1 were calculated, in a supercell of 48 atoms whose images lie 12.1 Å apart. There, at one mean-value k-point, away from Γ, VASP relaxed 16 defect structures with PBEsol, and then, with r²SCAN+rVV10, the best at each charge that the defect held. A relaxation stops, often at its first step in the second functional, once it is predicted to gain under 4 meV more in the first or 8 meV in the second, and that gain is counted. One that runs out of steps may have up to 50 meV left. The size correction (after Kumagai and Oba) uses a static permittivity of 12.7. Of two sites it is on the one that is lowest at a charge of −1, by 0.01 eV in PBEsol. Its other charges were started only there, and on another site its levels may differ.", "As the Fermi level rises through the gap, the defect's charge goes from +1 to −1. (+1/−1) lies 0.60 eV above the valence-band top and 3.11 eV below the conduction-band bottom. It takes more than one electron at once, but there the charge 0 lies 0.04 eV higher, so near that a negative U isn't shown.", "Counting from the valence-band top, the study from r²SCAN+rVV10's energies, in HSE06's gap of 3.0 eV, has (0/−1) at 0.55 eV. That puts (0/−1) 2.44 eV below HSE06's conduction-band bottom. That study's energy at a charge of 0 isn't plain r²SCAN's, whose self-interaction tends to spread a carrier. The trapped hole's energy is taken from its orbital, as calculated in the same structure without that carrier.", "At a charge of −1, it has 4 S at 3.25 to 3.30 Å and 2 Se at 3.31 Å, where Ba had 4 S at 3.19 to 3.22 Å and 2 Se at 3.26 Å. At a charge of +1, it has 4 S at 2.97 to 3.35 Å and 2 Se at 3.06 to 3.08 Å, where Ba had 4 S at 3.19 to 3.22 Å and 2 Se at 3.26 Å, and lies 0.6 Å off the site, and 2 S atoms have moved 1.2 Å towards the defect's site, and two S have formed a bond of 2.14 Å.", "With self-interaction taken out, the study in r²SCAN traps a hole 0.55 eV from the valence-band top, at a charge of 0. Methods can differ by half an eV or more on such a carrier, even on one structure.", "No starting structure put a second hole into the first one's distortion, so a state with two may lie lower than any here, which would deepen its level or add one."]}, "run_times": {"this_property": ["Our DFT code, r²SCAN DFPT permittivity and Born charges with their ground state (8 atoms, 54 k-points, further k-points of its own for the field's response): 15 s on 16 vCPUs (AMD EPYC).", "Our DFT code, RPA@r²SCAN dielectric matrix at one q-point with its ground state (8 atoms, 2 k-points, 1,118 empty bands, 150 eV screening cutoff): 30 s on 16 vCPUs (Intel Xeon).", "Our DFT code, DD-RSH-CAM single point (8 atoms, 45 k-points): 60 s on 16 vCPUs (Intel Xeon).", "Our DFT code, DD-RSH-CAM's screened stand-in single point with band energies (8 atoms, 45 k-points, bands at 3 k-points): 95 s on 16 vCPUs (Intel Xeon).", "Our DFT code, r²SCAN single point, 2 runs (8 atoms): 7 s (32 k-points) and 11 s (128 k-points) on 4 vCPUs (AMD EPYC).", "Our DFT code, r²SCAN single point with band energies, 2 runs (8 atoms, 32 k-points): 9 s (bands at 15 k-points) and 15 s (bands at 63 k-points) on 4 vCPUs (AMD EPYC).", "Our DFT code, HSE06 single point with band energies (8 atoms, 45 k-points, bands at 3 k-points): 53 s on 16 vCPUs (Intel Xeon).", "Our DFT code, r²SCAN single point with band energies (8 atoms, 105 k-points, bands at 4 k-points): 14 s on 4 vCPUs (Intel Xeon).", "Our DFT code, r²SCAN DFPT Γ-point phonons, permittivity and Born charges with their ground state (8 atoms, 54 k-points, further k-points of its own for the field's response): 37 s on 16 vCPUs (Intel Xeon).", "pydefect, finite-size charge corrections, 27 runs: 1 to 4 s each on 4 vCPUs, summing to 55 s.", "Its runs, timed or not, include those on the perfect crystal, and the semilocal search for the defect's structures."]}}